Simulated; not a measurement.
{"formula": "K2LaNpTe4", "space_group": "P2/m", "property": "band gap", "method": {"name": "HSE06, without phonons or spin–orbit coupling", "program": "dft", "known_error": "We have no test on such magnets, and in our tests on four magnetic dioxides of actinides HSE06 missed the measured gap by 0.3 eV on average."}, "notes": ["The least direct gap is taken within one spin.", "Spin–orbit coupling, which is left out, splits a partly filled f shell, and may change this gap markedly.", "Coordinates of k are in the reciprocal axes of the conventional cell.", "The remaining notes are on the crystal's structure and ground state.", "A partly filled 5f shell has several states in r²SCAN, and a calculation can end in one that is up to 0.1 eV per atom above the lowest, with another gap and another ranking of the magnetic orders.", "The ground state's moments on neptunium are the spins alone, without the orbital moments that spin–orbit coupling brings. The real moments on neptunium, and their order, may be quite different, or they may vanish.", "r²SCAN+rVV10 can choose the wrong magnetic order, or give one to a crystal that really has none."], "caution": "The crystal's structure or ground state is in some doubt; see the notes after the results.", "values": {"band_gap_eV": 1.58, "gap_type": "indirect", "valence_top_at": "Γ", "conduction_bottom_at": "zone-boundary point k = (0.5, 0.5, −0.5)", "least_direct_gap_eV": 1.61, "least_direct_gap_at": "Γ", "band_gap_with_spin_orbit_eV": null}, "structure": {"cell": {"a": 8.038, "b": 4.64, "c": 8.497, "beta": 108.35}, "sites": [["K", "1a", 0, 0, 0], ["K", "1e", 0.5, 0.5, 0], ["La", "1f", 0, 0.5, 0.5], ["Np", "1g", 0.5, 0, 0.5], ["Te", "2m", 0.2443, 0, 0.7198], ["Te", "2n", 0.2653, 0.5, 0.2829]], "relaxed_in": "r²SCAN+rVV10", "starting_structure": "a calculated one from the Alexandria database"}, "ground_state": {"method": "r²SCAN+rVV10", "program": "dft", "energy_above_hull_meV_per_atom": 0, "band_gap_eV": 0.87, "band_gap_with_spin_orbit_eV": 0.7, "magnetic_order": "ferromagnetic", "kind_of_order_is_decided_in_this_method": false}, "notes_on_the_results": {"notes": ["Both edges belong to the majority spin.", "HSE06 with spin–orbit coupling isn't set up here for magnets. The change that the coupling makes in r²SCAN+rVV10 would leave a gap of 1.41 eV, but what it does to this partly filled shell there needn't hold in HSE06.", "The remaining notes are on the crystal's structure and ground state.", "The magnetic order is undecided, since the states that were compared may fill their orbitals differently."]}, "run_times": {"this_property": ["HSE06 single point with band energies, with its SCF unconverged (8 atoms, 45 k-points, bands at 8 k-points, spin-polarised): 2.0 min on 16 vCPUs (Intel Xeon).", "HSE06 single point with band energies, 2 runs (8 atoms, 45 k-points, bands at 8 k-points, spin-polarised): 9.1 to 16 min each on 16 vCPUs (Intel Xeon).", "PBEsol+U single point, 2 runs (8 atoms, 12 k-points, spin-polarised): 14 to 61 s each on 4 vCPUs.", "PBEsol+U search for the lowest filling of the orbitals (8 atoms, 12 k-points, spin-polarised, light settings): 2.4 min on 4 vCPUs (Intel Xeon).", "Together these used 7.5 vCPU-hours."]}}